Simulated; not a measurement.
{"formula": "RbUGeO5", "space_group": "C2/c", "property": "relaxed structure and formation energy", "method": {"name": "r²SCAN+U (U = 1 eV on uranium)", "program": "dft", "known_error": "On oxides and halides of Ce and uranium in our tests, it missed measured formation enthalpies by 0.04 eV per atom on average."}, "notes": ["A learned potential took the relaxation's first steps, and DFT finished it. No distortion of lower symmetry was looked for, except any that an order of spins or orbitals brings, so the crystal may be unstable against one.", "The values with spin–orbit coupling rest on a further run, with no atom moved and the spins started along c. All the others leave it out.", "The hull is built from a list of measured and predicted phases of these elements, in the same method. Most of those were relaxed by a learned potential and then loosely by DFT, which in a few left the potential's cell as it was.", "The energies of the metals with a U, and of O₂, F₂ and Cl₂, each have a shift that is fitted to measured formation enthalpies.", "A label such as O1 counts that element's sites, in the structure's order.", "The formation energy is relative to bcc Rb, uranium's fitted energy, diamond Ge and O₂'s fitted energy.", "Our list of phases has no other structure of this formula, so none was compared.", "The moments on uranium are the spins alone, without the orbital moment, which opposes the spin and is usually as large or larger. The real moments on uranium, and their order, may be quite different, or they may vanish.", "Uranium has no stable isotope, so this crystal is radioactive.", "The formation energy isn't corrected for spin–orbit coupling.", "In our tests on UO₂, CeO₂ and CeF₃, the gap in r²SCAN+U was about 1 to 3 eV too narrow (against the measured gaps in Chen and Kaltsoyannis, J. Phys. Chem. C 126, 11426, 2022; Lukens et al., Chemical Science, 2023; and Itoh et al., Journal of Luminescence, 2009).", "With spin–orbit coupling a gap in r²SCAN+U is usually too narrow, so it needn't be nearer the real one than the gap without.", "r²SCAN+U can choose the wrong magnetic order, or give one to a crystal that really has none."], "caution": "Some of these results are doubtful; see the notes after them.", "values": {"formation_energy_eV_per_atom": -2.675, "energy_above_hull_meV_per_atom": 32, "band_gap_eV": 2.44, "gap_is_direct": true, "least_direct_gap_eV": 2.44, "density_g_per_cm3": 5.98, "volume_Å3_per_atom": 16.51, "magnetic_order": "antiferromagnetic", "kind_of_order_is_decided_in_this_method": true, "net_moment_μB_per_formula_unit": 0.0, "band_gap_with_spin_orbit_eV": 2.19, "dimensions_of_bonding": 3, "is_polar": false, "nearest_neighbours_Å": {"Ge–O": 1.77, "U–O": 2.09, "Rb–O": 2.7}, "neighbours": {"Rb": "7 O at 2.70 to 3.01 Å", "U": "6 O (2 at 2.09 and 4 at 2.20 Å) [UO₆ octahedron, angles 83 to 97°]", "Ge": "4 O at 1.77 Å [GeO₄ tetrahedron]", "O1": "2 U at 2.09 Å (148° apart) and 1 Rb at 2.70 Å", "O2": "1 Ge at 1.77 Å, 1 U at 2.20 Å and 2 Rb at 2.85 and 3.01 Å", "O3": "1 Ge at 1.77 Å, 1 U at 2.20 Å and 1 Rb at 2.81 Å"}, "shortest_distances_of_other_pairs_Å": {"Rb–Ge": 3.49, "U–Ge": 3.65, "Rb–U": 3.75}, "lowest_mixture_of_other_formulas": [{"formula": "Rb3U3Ge2O13", "space_group": "P-62c", "share_of_atoms": 0.875, "formation_energy_eV_per_atom": -2.82, "structure_is_from": "the Materials Project"}, {"formula": "GeO2", "space_group": "P4_2/mnm", "share_of_atoms": 0.125, "formation_energy_eV_per_atom": -1.917, "structure_is_from": "the Materials Project"}], "energy_above_that_mixture_meV_per_atom": 32}, "structure": {"cell": {"a": 7.438, "b": 9.825, "c": 8.009, "beta": 115.47}, "sites": [["Rb", "4e", 0, 0.3344, 0.25], ["U", "4a", 0, 0, 0], ["Ge", "4e", 0, 0.6895, 0.25], ["O", "4e", 0, 0.0593, 0.25], ["O", "8f", 0.0816, 0.2052, 0.617], ["O", "8f", 0.1955, 0.4187, 0.8923]], "relaxed_in": "r²SCAN+U (U = 1 eV on uranium)", "before_relaxation": {"source": "a calculated one from the Alexandria database", "space_group": "C2/c", "cell": {"a": 7.533, "b": 9.904, "c": 8.093, "beta": 115.74}, "sites": [["Rb", "4e", 0, 0.3327, 0.25], ["U", "4a", 0, 0, 0], ["Ge", "4e", 0, 0.6889, 0.25], ["O", "4e", 0, 0.0565, 0.25], ["O", "8f", 0.078, 0.2051, 0.6145], ["O", "8f", 0.1974, 0.4206, 0.8892]]}}, "notes_on_the_results": {"notes": ["Through its 6 O, U shares corners with 2 U (U–O–U 148°) and 4 Ge. Through its 4 O, Ge shares corners with 4 U. That count leaves out Rb.", "Occupations of the f shells' natural orbitals, out of 1 for each spin, with U = 1 eV on uranium: U, majority 1.00, 0.27, 0.21, 0.17, 0.09, 0.08, 0.06 and minority 0.20, 0.16, 0.13, 0.08 × 2, 0.06, 0.00. These 5f orbitals are found without spin–orbit coupling, which would mix them, so the real states are combinations of them.", "The electrons with a U may settle in several states, and this is the lowest that a search found in this cell.", "The band gap is direct, at the zone-boundary point k = (0.5, 0.5, 0). The valence bands are as high at Γ, to within 0.01 eV. Here k is in the reciprocal axes of the conventional cell."]}, "run_times": {"relaxation_and_ground_state": ["The learned potential PET-OMat, first guess at the structure, which DFT may not use (16 atoms): 12 s on 4 vCPUs (AMD EPYC).", "r²SCAN+U single point, 14 runs: from 27 s (16 atoms, 24 k-points, spin-polarised, light settings) to 85 s (32 atoms, 12 k-points, spin-polarised, light settings) on 4 vCPUs (Intel Xeon), summing to 10 min.", "r²SCAN+U single point, 4 runs (spin-polarised): from 10 s (32 atoms, 18 k-points, light settings) to 58 s (16 atoms, 180 k-points) on 16 vCPUs, summing to 1.9 min.", "r²SCAN+U search for the lowest filling of the orbitals, 2 runs (16 atoms, 12 k-points, spin-polarised, light settings): 21 s to 2.0 min each on 4 vCPUs (Intel Xeon).", "r²SCAN+U relaxation (16 atoms, 36 k-points, spin-polarised, 7 steps): 33 s on 16 vCPUs (AMD EPYC).", "r²SCAN+U single point with band energies, 3 runs (16 atoms, spin-polarised): from 9 s (24 k-points, bands at 15 k-points) to 96 s (180 k-points, bands at 45 k-points) on 16 vCPUs, summing to 2.4 min.", "r²SCAN+U+SOC single point with band energies, 2 runs (16 atoms, 24 k-points): 46 s (bands at 15 k-points) and 7.8 min (with a search for the band edges over many further k-points) on 16 vCPUs.", "Together these used 4.5 vCPU-hours."]}}